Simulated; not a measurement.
{"formula": "CuMnAm2O6", "space_group": "P2_1/c", "property": "magnetic ground state among collinear orders", "method": {"name": "r²SCAN+U (U = 1.7 eV on Mn)", "program": "dft", "known_error": "On oxides and halides with a U in our tests, it told rightly whether a magnet has a net moment or is an antiferromagnet in 158 of 184, missed measured ordered moments by 0.3 μB on average, and gave an order to 10 of 11 that really have none."}, "notes": ["The moments are spins alone, and a site's is that within a sphere whose radius is about 0.4 of its atom's shortest bond.", "A label such as O1 counts that element's sites, in the structure's order.", "The values with spin–orbit coupling rest on a further run, with no atom moved and the spins started along c. All the others leave it out.", "The polarisation is averaged over about 0.1 eV.", "Nearly all the compounds of Am from which the hull is built are copies of like elements' compounds, so a missing competing phase is likelier than usual.", "r²SCAN binds monovalent Cu in oxides too weakly against divalent Cu and the metal, by about 0.1 eV for each Cu atom in our test against measurement. So it makes Cu₂O unstable against CuO and Cu, though the real one is stable.", "A partly filled 5f shell has several states in r²SCAN, and a calculation can end in one that is up to 0.1 eV per atom above the lowest, with another gap and another ranking of the magnetic orders. In our tests against measurement, r²SCAN bound trivalent americium too weakly, by about 0.8 eV for each Am atom, and tetravalent by 0.4. So it can make americium divalent where it really isn't.", "The moments on americium are the spins alone, without the orbital moment. In trivalent americium, the usual kind, the orbital moment cancels the spin, so americium may really have no moment."], "caution": "Some of these results are doubtful; see the notes after them.", "structure": {"cell": {"a": 5.419, "b": 5.628, "c": 9.301, "beta": 125.69}, "sites": [["Cu", "2a", 0, 0, 0], ["Mn", "2d", 0.5, 0, 0.5], ["Am", "4e", 0.2476, 0.0502, 0.7507], ["O", "4e", 0.1618, 0.1713, 0.4617], ["O", "4e", 0.2878, 0.6983, 0.4634], ["O", "4e", 0.3331, 0.0245, 0.2531]], "relaxed_in": "r²SCAN+U (U = 1.7 eV on Mn)", "starting_structure": "a guess, made by putting other elements into another crystal's structure, with its cell estimated from like compounds, by learned potentials and a fit to DFT's volumes"}, "values": {"magnetic_order": "ferrimagnetic", "kind_of_order_is_decided_in_this_method": true, "net_moment_μB_per_formula_unit": 14.0, "magnetisation_T": 1.42, "site_moments_μB": {"Cu": -0.59, "Mn": 2.9, "Am": 5.29, "O1": -0.1, "O2": -0.13, "O3": -0.08}, "spin_polarisation_at_fermi_level_percent": 100, "whole_band_gap_of_the_insulating_spin_eV": 2.97, "with_spin_orbit": {"sizes_of_spin_moments_μB": {"Cu": 0.56, "Mn": 2.93, "Am": 5.07}, "net_spin_moment_μB_per_formula_unit": 13.68}, "without_it_on_the_same_k_points": {"sizes_of_spin_moments_μB": {"Cu": 0.59, "Mn": 2.9, "Am": 5.29}, "net_spin_moment_μB_per_formula_unit": 14.0}, "list_of_orders": [{"order": "parallel spins on Mn and Am with Cu opposed", "energy_meV_per_magnetic_atom": 0}, {"order": "spins opposed in none of the Am–Mn pairs at 3.16 Å, all at 3.30 Å and all of the Am–Am pairs at 5.16 Å", "energy_meV_per_magnetic_atom": 20}, {"order": "Am opposed to Mn (spins opposed in all of the Am–Mn pairs at 3.16 Å, all at 3.30 Å and none of the Am–Am pairs at 5.16 Å) (0.5 μB on Cu)", "energy_meV_per_magnetic_atom": 25}]}, "ground_state": {"method": "r²SCAN+U", "program": "dft", "energy_above_hull_meV_per_atom": 88}, "notes_on_the_results": {"notes": ["By their coarse meshes of k-points, the list's energies can be several meV off.", "Spins are opposed in all of the Am–Cu pairs at 3.16 Å and in all at 3.30 Å. The pairs that O bridges at over 140° are Cu–O–Mn at 3.78 Å (153°) and 3.91 Å (147 to 148°), all opposed; and Am–O–Am at 5.16 Å (155 to 156°), all parallel.", "This is the lowest state found from 11 collinear starts. The list's distances and energies, per Cu or Mn or Am atom, are from rougher runs with fewer k-points, on the structure relaxed from parallel spins. With the two compared states relaxed and with the full k-points, the best other state whose large spins aren't parallel, with Am opposed to Mn, lies 16.0 meV per Cu or Mn or Am atom higher. The list leaves out further states, from +26 up.", "The electrons with a U may settle in several states, and this is the lowest that a search found in this cell.", "It is a half-metal, with its gap in the minority spin. r²SCAN puts the filled 5f levels of americium too high and the empty ones too low, which can close a gap, and then makes its magnetic order and spin polarisation unreliable.", "The crystal comes out as a metal with its U, which suits insulators: a U favours moments, and an order of charges or orbitals that would open a gap can be missed.", "Spin–orbit coupling takes the ground state's density of states at the Fermi level from 0.30 to 0.56 per eV per atom. So large a change may come from a sharp peak, and is then unreliable."]}}